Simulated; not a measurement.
{"formula": "Y2Pt7Al12", "space_group": "P-6", "property": "relaxed structure and formation energy", "method": {"name": "r²SCAN", "program": "our DFT code", "known_error": "On alloys and other crystals with few anions or none in our tests, it missed measured formation enthalpies by 0.05 eV per atom and volumes by 1.5% on average. Its competing phases and elements may have used any of our builds. Put on one zero, their energies agreed within 0.13 meV per atom in nine of ten, but about one magnetic run in fifty ended in another state."}, "notes": ["A learned potential took the relaxation's first steps, and DFT finished it. No distortion of lower symmetry was looked for, except any that an order of spins or orbitals brings, so the crystal may be unstable against one.", "The values with spin–orbit coupling rest on a further run, with no atom moved. All the others leave it out. In our tests on six compounds, our DFT code and VASP differed by 0.01 eV per atom on average in the coupling's effect on the formation energy.", "The hull is built from a list of measured and predicted phases of these elements, in the same method. Most of those were relaxed by a learned potential and then loosely by DFT, which in a few left the potential's cell as it was.", "In our tests the cohesive energies of 22 transition metals missed by 0.4 eV per atom on average, and a compound carries its elements' errors in proportion.", "The states at the Fermi level are averaged over about 0.1 eV.", "A label such as Y1 counts that element's sites, in the structure's order.", "The formation energy is relative to hcp Y (ferromagnetic in r²SCAN, unlike the real metal; the moments lower that metal by about 40 meV per Y atom), fcc Pt and fcc Al.", "Our list of phases has no other structure of this formula, so none was compared."], "structure": {"cell": {"a": 9.883, "c": 4.146}, "sites": [["Y", "1a", 0, 0, 0], ["Y", "1d", "1/3", "2/3", 0.5], ["Pt", "1e", "2/3", "1/3", 0], ["Pt", "3j", 0.0338, 0.4553, 0], ["Pt", "3k", 0.243, 0.2291, 0.5], ["Al", "3j", 0.1396, 0.7528, 0], ["Al", "3j", 0.375, 0.1976, 0], ["Al", "3k", 0.0232, 0.2841, 0.5], ["Al", "3k", 0.5358, 0.415, 0.5]], "relaxed_in": "r²SCAN", "before_relaxation": {"source": "a calculated one from the Alexandria database", "space_group": "P-6", "cell": {"a": 9.953, "c": 4.161}, "sites": [["Y", "1a", 0, 0, 0], ["Y", "1d", "1/3", "2/3", 0.5], ["Pt", "1e", "2/3", "1/3", 0], ["Pt", "3j", 0.0359, 0.4559, 0], ["Pt", "3k", 0.2432, 0.2283, 0.5], ["Al", "3j", 0.1388, 0.7513, 0], ["Al", "3j", 0.3742, 0.1949, 0], ["Al", "3k", 0.0246, 0.2842, 0.5], ["Al", "3k", 0.5351, 0.4157, 0.5]]}}, "values": {"formation_energy_eV_per_atom": -1.068, "energy_above_hull_meV_per_atom": 22, "cohesive_energy_eV_per_atom": 5.41, "band_gap_eV": 0.0, "states_at_fermi_level_per_eV_per_atom": 0.19, "unenhanced_sommerfeld_coefficient_mJ_per_K2_per_mol_of_atoms": 0.45, "density_g_per_cm3": 8.84, "volume_Å3_per_atom": 16.7, "magnetic_order": "none", "formation_energy_with_spin_orbit_eV_per_atom": -1.056, "band_gap_with_spin_orbit_eV": 0.0, "states_at_fermi_level_with_spin_orbit_per_eV_per_atom": 0.21, "dimensions_of_bonding": 3, "is_polar": false, "nearest_neighbours_Å": {"Pt–Al": 2.49, "Y–Pt": 3.12, "Y–Al": 3.21}, "neighbours": {"Y1": "6 Pt at 3.12 Å and 12 Al (3 at 3.21, 3 at 3.35 and 6 at 3.40 Å)", "Y2": "9 Al (6 at 3.21 and 3 at 3.48 Å) and 6 Pt at 3.35 Å", "Pt1": "9 Al (3 at 2.50 and 6 at 2.77 Å)", "Pt2": "7 Al at 2.52 to 2.64 Å, 1 Pt at 3.20 Å and 2 Y at 3.35 Å [1 more Al at 3.27 Å]", "Pt3": "7 Al at 2.49 to 2.59 Å and 2 Y at 3.12 Å", "Al1": "4 Pt (1 at 2.52 and 3 at 2.58 Å), 3 Al (1 at 2.73 and 2 at 2.82 Å) and 3 Y (2 at 3.21 and 1 at 3.35 Å)", "Al2": "4 Pt (1 at 2.50 and 3 at 2.55 Å), 5 Al (1 at 2.73, 2 at 2.81 and 2 at 2.83 Å) and 1 Y at 3.21 Å", "Al3": "4 Pt (1 at 2.49, 1 at 2.59 and 2 at 2.64 Å), 5 Al (1 at 2.78, 2 at 2.81 and 2 at 2.82 Å) and 3 Y (2 at 3.40 and 1 at 3.48 Å)", "Al4": "5 Pt (1 at 2.54, 2 at 2.60 and 2 at 2.77 Å) and 5 Al (1 at 2.78, 2 at 2.83 and 2 at 3.18 Å)"}, "lowest_mixture_of_other_formulas": [{"formula": "YPt3Al5", "space_group": "Pnma", "share_of_atoms": 0.756, "formation_energy_eV_per_atom": -1.104, "structure_is_by_analogy": true}, {"formula": "Pt2Al3", "space_group": "P-3m1", "share_of_atoms": 0.14, "formation_energy_eV_per_atom": -1.083, "structure_is_from": "the Materials Project"}, {"formula": "Y4Pt9Al24", "space_group": "P-1", "share_of_atoms": 0.104, "formation_energy_eV_per_atom": -0.993, "structure_is_by_analogy": true}], "energy_above_that_mixture_meV_per_atom": 22}, "notes_on_the_results": {"notes": ["The relaxed crystal is itself among the listed phases, one from Alexandria.", "No lower state came from starting with parallel spins."]}, "run_times": {"relaxation_and_ground_state": ["The learned potential PET-MAD, first guess at the structure, which DFT may not use (21 atoms): 18 s on 4 vCPUs (AMD EPYC).", "Our DFT code, r²SCAN single point, 2 runs (21 atoms): 22 s (144 k-points, light settings) and 34 s (54 k-points, spin-polarised) on 4 vCPUs (AMD EPYC).", "Our DFT code, r²SCAN single point, 3 runs (21 atoms): from 12 s (144 k-points, spin-polarised, light settings) to 13 s (300 k-points) on 16 vCPUs (AMD EPYC), summing to 38 s.", "Our DFT code, r²SCAN relaxation (21 atoms, 144 k-points, 6 steps): 17 s on 16 vCPUs (AMD EPYC).", "Our DFT code, r²SCAN single point with band energies (21 atoms, 160 k-points, bands at 109 k-points): 26 s on 16 vCPUs (AMD EPYC).", "Our DFT code, r²SCAN single point with density of states (21 atoms, 63 k-points, 504-point k-mesh for the density of states): 16 s on 16 vCPUs (AMD EPYC).", "Our DFT code, r²SCAN+SOC single point with density of states (21 atoms, 63 k-points, 504-point k-mesh for the density of states): 59 s on 16 vCPUs (AMD EPYC).", "Together these used 47 vCPU-minutes."]}}